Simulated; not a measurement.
{"film": "amorphous In–Zn oxide (In:Zn = 1:3)", "defect": "two H in an oxygen vacancy", "method": "Plane-wave PAW DFT in VASP 6.6.1, with the potentials In_d, Ga_d_GW, Zn, O and H, at 450 eV, in a periodic amorphous cell of about 72 metal atoms, made self-consistent at the one k-point (¼, ¼, ¼). Each run begins with a rough one in PBEsol, which in a charged cell gives a BRMIX warning, as it starts from neutral atoms. Every run is a single point at a structure that r²SCAN relaxed in our DFT code, in a cell that a learned potential had quenched. A defect's structure is a minimum from a search about one site. It needn't be the lowest there, nor its charge the stable one. The cell has one defect for about 100 O, and a uniform background cancels any charge. Its O are matched to the perfect film's by the least movement, which also names any vacant site, and a distance from the defect is from the nearest of that site and its H. r²SCAN and LAK are meta-GGAs, and HSE06 is a screened hybrid. A quadrupole coupling, as NMR sees it, is C_Q = eQV_zz/h, where V_zz is the largest principal value in size of the electric field gradient at the nucleus, with the atoms at rest and no spin. η is that tensor's asymmetry, from 0 to 1, and near 1 the sign of C_Q means little. Q is 2.85783 for ²H, −25.58 for ¹⁷O, 772 for ¹¹⁵In, 107 for ⁷¹Ga and 122 for ⁶⁷Zn, in mb (Pyykkö, Mol. Phys. 116, 1328, 2018), the last good to 8%. The cores are frozen, so their polarisation is left out. The atoms described are any H, any hydroxyl's O, the nearest metal to any H on metal and, where electrons are trapped, the nearby metal or pair of metals whose spheres gain most s electrons in r²SCAN. Beside an H, those must also match the metals that hold the electrons in our DFT code. If that leaves no O or no metal, the most changed one is added, which is that within 4 Å whose 1s level the defect moves most, up or down. In, Ga and Zn count as bonded to O within 2.65, 2.35 and 2.5 Å, and to H within 2.45, 2.2 and 2.25, and H to O within 1.3.", "film's_making": "The film is modelled by 7 cubic, periodic and stoichiometric cells of 153 atoms, with no surface and no hydrogen of their own. A learned potential cooled each from a melt, at 30 K/ps from 1,900 to 700 K, at no pressure. Most compositions were cooled more slowly, but those like this one then tend to crystallise. 3 more of this film's cells were dropped for beginning to crystallise. r²SCAN relaxed the cells to zero pressure, though a cube keeps a shear stress of about 1 GPa, and aged them: it put a vacancy (neutral, and +2) or a proton at each O, or a hydride beside each metal atom, relaxed, undid that and relaxed again, and kept any form that was over 0.04 eV lower with no O–O or metal–metal bond. A wider search can still find lower ones. A sputtered or ALD film isn't made so, and its structure may differ.", "known_errors": "Against PySCF's r²SCAN with all electrons in 11 small molecules, the gradients at In, Ga and Zn were on average 10 to 12% too small with the usual potentials, and 2 to 4% with semicore ones, which free the next s and p shells. With either they were about 4% too small at O, and 3% too large at H. In four cells of amorphous InGaZnO₄, semicore potentials raised In's by 10%, Ga's by 9% and Zn's by 4%. No value here is corrected for that. In five defects' cells with the usual potentials, a cutoff of 600 eV or four k-points moved an element's in r²SCAN by under 1% on average. No larger cell was tried, and no second code has repeated a film.", "lab_check": "Against seven measured couplings of Zn, Ga and O in crystalline oxides and hydroxides, r²SCAN's median miss was 20%, which misses our bar of 15%, LAK's 20% and HSE06's 18%. r²SCAN's were 20 to 26% too small at three Ga, 43% at the one Zn, and up to 17% too large at three O. With semicore potentials, which we tried afterwards, its median miss was 18%. We found none at In or H, or in a film.", "series": "Quadrupole couplings: pairs of H in oxygen vacancies in amorphous In–Zn oxide (In:Zn = 1:3)", "cell": {"name": "cell 5, site 138", "atoms_with_no_defect": "In18 Zn54 O81", "side_Å": 12.4, "film's_density_g/cm³": 6.03}, "charge": "+2", "hydrogen_is": "one H on metal and a hydroxyl", "metals_about_the_vacant_site_in_the_perfect_film": "In3Zn", "atoms_within_4_Å_of_the_defect_or_described_below,_by_their_numbers_in_this_cell,_xyz_in_Å": "the vacant site: 0.16 -0.01 0.19; H 152: 0.00 0.00 0.00; H 153: 1.08 -2.57 2.87; O 148: 0.61 -2.25 3.65; Zn 55: 1.49 -1.12 0.33; In 1: -1.55 0.10 -0.81; O 147: 1.21 0.15 1.89; Zn 64: 1.17 -0.34 3.84; Zn 47: 1.55 -3.10 5.20; O 130: 3.18 -3.34 3.99; Zn 31: -1.39 -2.70 3.44; In 12: 0.04 1.93 1.98; O 101: 0.58 -2.44 -0.97; O 73: -0.45 1.70 -2.06; O 85: 2.85 -2.54 0.76; O 116: -1.24 -3.41 1.62; Zn 27: 3.56 -3.87 2.09; In 10: 1.62 1.25 -2.13; O 74: 2.65 -0.74 -1.48; O 91: -1.89 1.03 2.32; O 123: -1.88 -1.37 -2.26; O 142: 2.85 1.70 -0.51; O 139: -3.15 -0.99 0.28; O 104: -0.96 3.24 0.74; O 109: -2.99 1.66 -0.89; Zn 69: -0.32 -3.90 -0.12; O 100: 3.09 0.22 3.86; In 6: 3.13 1.17 1.89; In 7: -0.99 -5.52 2.43; In 16: 0.06 -2.00 -3.03; O 79: -1.68 -4.61 4.16; O 118: 2.69 -1.74 6.18; O 136: 0.50 -4.45 6.12; O 107: -1.93 -2.04 5.15; O 106: 0.88 -0.08 -3.72; O 144: 0.29 0.12 5.51; O 77: 1.99 2.97 1.88; O 122: 0.07 -5.69 0.66; In 4: 4.33 -1.32 4.77", "nuclei": [{"nucleus": "²H of atom 152", "is": "an H on metal", "neighbours_(and_how_many_O_each_metal_has)": "In at 1.75 Å (4 O), Zn at 1.89 Å (4 O); nearest O at 2.25 and 2.69 Å", "C_Q_MHz": {"r²SCAN": 0.068, "LAK": 0.07, "HSE06": 0.069}, "η": {"r²SCAN": 0.12, "LAK": 0.12, "HSE06": 0.12}}, {"nucleus": "²H of atom 153", "is": "a hydroxyl's H", "neighbours_(and_how_many_O_each_metal_has)": "nearest O at 0.968 and 2.50 Å; its O has Zn at 2.00 Å (4 O), Zn at 2.01 Å (4 O), Zn at 2.07 Å (5 O)", "C_Q_MHz": {"r²SCAN": 0.295, "LAK": 0.296, "HSE06": 0.297}, "η": {"r²SCAN": 0.01, "LAK": 0.01, "HSE06": 0.01}}, {"nucleus": "¹⁷O of atom 148", "is": "a hydroxyl's O", "neighbours_(and_how_many_O_each_metal_has)": "Zn at 2.00 Å (4 O), Zn at 2.01 Å (4 O), Zn at 2.07 Å (5 O); H at 0.968 Å", "from_the_defect_Å": 0.97, "in_the_perfect_film": "Zn at 1.93 Å (4 O), Zn at 1.96 Å (4 O), Zn at 1.97 Å (4 O), Zn at 2.18 Å (4 O)", "moved_from_there_Å": 0.3, "in_the_perfect_film_in_r²SCAN": {"C_Q_MHz": -2.72, "η": 0.99}, "C_Q_MHz": {"r²SCAN": -6.38, "LAK": -6.67, "HSE06": -6.41}, "η": {"r²SCAN": 0.07, "LAK": 0.05, "HSE06": 0.07}}, {"nucleus": "¹¹⁵In of atom 1", "is": "the nearest metal to an H on metal", "neighbours": "O at 2.09, 2.12, 2.22 and 2.31 Å; H at 1.75 Å; nearest metal In at 3.13 Å", "from_the_defect_Å": 1.75, "in_the_perfect_film": "O at 2.08, 2.08, 2.14, 2.17 and 2.24 Å; nearest metal In at 3.06 Å", "moved_from_there_Å": 0.11, "in_the_perfect_film_in_r²SCAN": {"C_Q_MHz": -135, "η": 0.95}, "C_Q_MHz": {"r²SCAN": -258, "LAK": -257, "HSE06": -270}, "η": {"r²SCAN": 0.79, "LAK": 0.78, "HSE06": 0.79}}], "other_atoms_within_4_Å": {"columns": "the atom (and its neighbours), its distance from the defect in Å, C_Q in MHz in the perfect film in r²SCAN, the same here in r²SCAN, LAK and HSE06, and η here in r²SCAN", "rows": ["Zn 55 (4 O and 1 H, was 4 O) 1.74 -24.6 20.9 21.8 21.6 0.47", "O 147 (In2Zn2) 2.01 1.97 -3.46 -3.34 -3.51 0.53", "Zn 64 (4 O) 2.44 29.0 25.1 25.5 25.3 0.51", "Zn 47 (4 O) 2.44 21.6 20.6 21.1 20.9 0.85", "O 130 (In2Zn2) 2.50 -1.96 -2.59 -2.51 -2.75 0.63", "Zn 31 (5 O, was 4 O) 2.54 32.9 -29.3 -29.8 -30.8 0.56", "In 12 (5 O, was 6 O) 2.65 -348 191 189 201 0.90", "O 101 (In2Zn2, was In2Zn) 2.69 -3.05 2.43 2.32 2.41 0.90", "O 73 (In2Zn2) 2.71 -2.71 -3.06 -2.84 -3.27 0.11", "O 85 (InZn3) 2.75 2.81 3.47 3.36 3.56 0.23", "O 116 (InZn3) 2.76 2.48 3.08 2.85 3.19 0.57", "Zn 27 (4 O) 2.91 13.0 -12.3 -12.5 -13.0 0.74", "In 10 (5 O) 2.95 -154 -282 -278 -299 0.61", "O 74 (In3Zn, was In3) 3.08 4.33 3.36 3.18 3.56 0.30", "O 91 (In2Zn2) 3.14 2.43 2.63 2.45 2.69 0.41", "O 123 (In2Zn2) 3.24 -2.11 -2.02 -1.94 2.09 0.93", "O 142 (In3Zn, was In2Zn2) 3.26 -2.71 3.21 3.02 3.37 0.91", "O 139 (In2Zn2) 3.31 2.49 -2.43 -2.29 -2.56 0.91", "O 104 (In2Zn) 3.46 4.67 4.65 4.28 4.91 0.19", "O 109 (In3Zn) 3.53 -2.05 -1.70 -1.64 -1.77 0.16", "Zn 69 (4 O) 3.55 -22.3 21.2 21.6 -21.5 0.96", "O 100 (In2Zn2) 3.58 -2.17 -2.02 -1.96 -2.12 0.89", "In 6 (6 O, was 5 O) 3.62 177 -209 -208 -220 0.89", "In 7 (5 O) 3.63 -257 -253 -252 -268 0.68", "In 16 (5 O) 3.64 294 262 259 275 0.47", "O 79 (In2Zn2) 3.67 2.69 2.66 2.56 2.77 0.85", "O 118 (InZn3) 3.78 2.45 1.77 1.76 1.79 0.62", "O 136 (InZn3) 3.80 -2.09 -2.14 -2.07 -2.16 0.75", "O 107 (InZn3) 3.81 -2.09 1.59 -1.49 1.68 0.99", "O 106 (In2Zn2) 3.83 2.38 2.29 2.17 2.40 0.48", "O 144 (Zn4) 3.86 -1.77 -2.55 -2.43 -2.61 0.44", "O 77 (In2Zn2) 3.89 -1.56 1.84 1.75 1.99 0.43", "O 122 (InZn3) 3.95 0.65 -0.65 -0.65 -0.70 0.42", "In 4 (6 O) 3.97 239 211 208 224 0.49"]}, "run_times": ["r²SCAN ground state, with core levels and field gradients, in VASP, 2 runs (153 to 154 atoms): 433 to 571 s each on 16 vCPUs (AMD EPYC, Intel Xeon).", "LAK ground state, with core levels and field gradients, in VASP (154 atoms): 679 s on 16 vCPUs (AMD EPYC).", "HSE06 ground state, with core levels and field gradients, in VASP (154 atoms): 2,154 s on 16 vCPUs (Intel Xeon)."]}